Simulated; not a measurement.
{"series": "Splitting the dimer of MCl2(NMe2), in the gas", "what_changes": "the central atom, M", "about": "These values are gathered from the members' own records, and the series may have further members that aren't given here. A pair of members is compared in the methods that have both. The methods disagree on it if two put it in opposite orders, each by more than any stated margin, and it's otherwise too close to tell if one is within that margin. Signs are counted likewise. A percentage is null where the mean size is within the margin. Agreement between methods doesn't show that they're right.", "quantities": [{"quantity": "the reaction's enthalpy at 298 K, in kJ/mol", "methods_and_checks": ["Single points, in Gaussian bases, on PBE0-D3(BJ) structures, with shared vibrational and spin–orbit terms. CCSD(T) is in a triple-zeta basis, with MP2's correction to quadruple zeta. A member may never have been made. The check that follows covers only the members that are marked as within it. On 20 measured enthalpies of splitting dimers (halides of Li, Na, K, Al, Ga, In, Sn and Fe, and Al2Me6), ωB97M-V is off by a mean of 5 kJ/mol (3.1%), and passes the marks that were set beforehand."], "members": [{"member": "BCl2(NMe2)", "note": "The dimer is bridged by 2 NMe2.", "ωB97M-V": 67.5, "PBE0-D3(BJ)": 59.4, "r²SCAN-D4": 47.6, "ωB97M(2)": 71.2, "CCSD(T)": 73.0}, {"member": "AlCl2(NMe2)", "note": "The dimer is bridged by 2 NMe2.", "ωB97M-V": 277.0, "PBE0-D3(BJ)": 276.2, "r²SCAN-D4": 270.3, "ωB97M(2)": 276.0, "CCSD(T)": 275.3}, {"member": "GaCl2(NMe2)", "note": "The dimer is bridged by 2 NMe2.", "ωB97M-V": 238.8, "PBE0-D3(BJ)": 232.6, "r²SCAN-D4": 233.5, "ωB97M(2)": 244.1, "CCSD(T)": 247.0}, {"member": "InCl2(NMe2)", "note": "The dimer is bridged by 2 NMe2.", "ωB97M-V": 251.3, "PBE0-D3(BJ)": 242.0, "r²SCAN-D4": 245.5, "ωB97M(2)": 257.1, "CCSD(T)": 259.0}], "agreement": {"margin": 4.0, "all methods": {"on_each_member's_sign": {"agree": 4, "disagree": 0}, "on_each_pair's_order": {"agree": 6, "disagree": 0}}, "PBE0-D3(BJ) against ωB97M-V": {"on_each_member's_sign": {"agree": 4, "disagree": 0}, "on_each_pair's_order": {"agree": 6, "disagree": 0}, "mean_difference": -6.1, "mean_absolute_difference_as_percent_of_the_mean_size": 2.9, "mean_absolute_difference_in_changes_between_members_as_percent_of_their_mean_size": 4.3}, "r²SCAN-D4 against ωB97M-V": {"on_each_member's_sign": {"agree": 4, "disagree": 0}, "on_each_pair's_order": {"agree": 6, "disagree": 0}, "mean_difference": -9.43, "mean_absolute_difference_as_percent_of_the_mean_size": 4.5, "mean_absolute_difference_in_changes_between_members_as_percent_of_their_mean_size": 7.0}, "ωB97M(2) against ωB97M-V": {"on_each_member's_sign": {"agree": 4, "disagree": 0}, "on_each_pair's_order": {"agree": 6, "disagree": 0}, "mean_difference": 3.45, "mean_absolute_difference_as_percent_of_the_mean_size": 1.9, "mean_absolute_difference_in_changes_between_members_as_percent_of_their_mean_size": 3.4}, "CCSD(T) against ωB97M-V": {"on_each_member's_sign": {"agree": 4, "disagree": 0}, "on_each_pair's_order": {"agree": 6, "disagree": 0}, "mean_difference": 4.92, "mean_absolute_difference_as_percent_of_the_mean_size": 2.8, "mean_absolute_difference_in_changes_between_members_as_percent_of_their_mean_size": 5.0}}}]}